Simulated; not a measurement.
{"formula": "Mg3CdTe4", "space_group": "P-43m", "property": "a dopant's or impurity's charge states, levels and formation energy", "of": {"defect": "Au on Mg's site"}, "series": ["Guests on Mg's site in Mg3CdTe4 (P-43m)", "Au on Mg's site in different crystals"], "results": {"r²SCAN+rVV10": {"method": {"name": "r²SCAN+rVV10 supercell at one k-point, searched from several starting structures in PBEsol, corrected for its size, and set against HSE06's band edges, with the energies of the states that are stable or nearly so from a larger supercell of 96 atoms", "program": "VASP 6.6.1 for the supercells and the alignment of the band edges, and our DFT code for the host's permittivities, gap in HSE06 and competing phases, with our own scripts for the search, the relaxations and the size correction", "known_error": "As it's run here, against 33 measured levels of 4d and 5d metals on a site (21 in Si or Ge), this method was 0.18 eV off on average, or 14% of the gap (35% at worst), and mostly too high, where guessing mid-gap is 26% off. Any that it didn't find in the gap (5) count as at its edge. That passed our mark. As it's run here, 23 levels of single acceptors were 0.20 eV from measured ones on average, or 48% of their mean depth, and mostly too deep. It gave no value for 1 more, which may be the harder ones. The tests of the method as it's run here weren't blind: the calculation, and our rules for which values count, were refined after results on those cases had been seen, though nothing was fitted to them. With earlier builds and no larger supercell, a blind test missed our pass mark on 15 acceptors, whose depths were 0.20 eV from measured ones on average (75% of the mean depth), and mostly too large. Localised holes have come out as much as 0.8 eV too deep, which for Zn in Ga₂O₃ was 108% of the measured depth. Formation energies were checked only for 8 interstitial 3d metals in Si, and were 0.43 eV (16%) from measured ones on average, and mostly too low.", "formation_energies": "They are VASP's, all raised by 0.05 eV, which is our DFT code's difference from it on single points at a charge of −1, each with its own elements. That is because VASP's PAW files here are lighter."}, "values": {"host_band_gap_in_HSE06_eV": 2.75, "stable_charges": [1, 0, -1], "transition_levels": [{"charges": "+1/0", "above_valence_band_eV": null, "below_conduction_band_eV": null}, {"charges": "0/-1", "rests_on": "the carrier's orbital in the distorted cell without it, which avoids self-interaction", "above_valence_band_eV": 1.13, "below_conduction_band_eV": 1.62, "kind": "hole localised at the defect"}], "formation_energy_with_fermi_level_at_valence_band_top_eV": {"+3": 3.22, "+2": 2.85, "+1": 2.74, "0": 3.0, "-1": 4.13}, "formation_energy_with_fermi_level_in_mid_gap_eV": 2.76, "growth_for_these_energies": {"chemical_potentials_from_elements_at_0_K_eV": {"Au": 0.0, "Mg": 0.0}}, "unpaired_electrons": {"+1": null, "0": 1, "-1": 0}}, "bader_charges": {"method": "Bader's partition of r²SCAN+rVV10's density in our DFT code, on VASP's structures and spins, in units of e. They are usually much smaller than formal charges.", "by_the_cell's_charge": {"+1": {"guest": -0.14, "atom_that_it_replaces": 1.6, "nearest_neighbours": [{"element": "Te", "count": 4, "mean_charge": -0.8, "in_the_perfect_crystal": -1.36}]}, "−1": {"guest": -0.22, "atom_that_it_replaces": 1.6, "nearest_neighbours": [{"element": "Te", "count": 4, "mean_charge": -1.03, "in_the_perfect_crystal": -1.36}]}}}, "second_code": {"method": "Our DFT code repeated the stable states in r²SCAN+rVV10 as single points on VASP's structures and spins, with its own PAW files and its own energies of the elements. It then searched each for a lower electronic state, with the spin free and the atoms held. The structures, the band edges, any change in a larger supercell and any hydrogen-like estimate are taken from the first calculation, so those aren't checked. For a localised carrier only the closed shell at its structure was repeated, since its energy is taken from that.", "levels_above_valence_band": {"(0/−1)": {"VASP_eV": 1.13, "dft_eV": 1.13, "difference_as_percent_of_the_gap": 0.0}}, "formation_energy_from_the_elements_in_mid_gap": {"VASP_eV": 2.7, "dft_eV": 2.76, "difference_as_percent": 2.0}, "search_by_charge": {"+1": "It found no state more than 0.05 eV lower.", "−1": "It found no state more than 0.05 eV lower."}}}, "HSE06": {"method": {"name": "HSE06 supercell at one k-point, with the atoms relaxed from where r²SCAN+rVV10 left them after a search in PBEsol, and corrected for its size, with r²SCAN+rVV10's changes of energy in a larger supercell of 96 atoms", "program": "Our DFT code, after the semilocal runs in VASP 6.6.1, with our own scripts for the search, the relaxations and the size correction", "known_error": "As it's run here, against 33 measured levels of 4d and 5d metals on a site (21 in Si or Ge), this method was 0.12 eV off on average, or 10% of the gap (32% at worst), and mostly too high, where guessing mid-gap is 26% off. Any that it didn't find in the gap (6) count as at its edge. That passed our mark. As it's run here, 22 levels of single acceptors were 0.12 eV from measured ones on average, or 29% of their mean depth. It gave no value for 2 more, which may be the harder ones. The tests of the method as it's run here weren't blind: the calculation, and our rules for which values count, were refined after results on those cases had been seen, though nothing was fitted to them. It usually binds a localised hole less deeply than the study in r²SCAN does."}, "values": {"host_band_gap_eV": 2.75, "stable_charges": [1, 0, -1], "transition_levels": [{"charges": "+1/0", "above_valence_band_eV": 0.24, "below_conduction_band_eV": 2.51}, {"charges": "0/-1", "above_valence_band_eV": 0.82, "below_conduction_band_eV": 1.93}], "capture_of_a_carrier": {"charge_before": 0, "captures": "electron", "zero_phonon_line_eV": 1.93, "relaxation_energy_eV": 0.24, "mean_phonon_energy_meV": 20, "huang_rhys_factor": 12.2, "classical_barrier_to_nonradiative_capture_eV": 2.93, "emission_peak_if_radiative_eV": 1.69, "emission_width_at_300_K_eV": 0.27}}}, "DD-RSH-CAM": {"method": {"name": "DD-RSH-CAM supercell at one k-point, with the atoms relaxed from where r²SCAN+rVV10 left them after a search in PBEsol, and corrected for its size, with r²SCAN+rVV10's changes of energy in a larger supercell of 96 atoms", "program": "Our DFT code, after the semilocal runs in VASP 6.6.1, with our own scripts for the search, the relaxations and the size correction", "known_error": "As it's run here, against 31 measured levels of 4d and 5d metals on a site (21 in Si or Ge), this method was 0.17 eV off on average, or 13% of the gap (32% at worst), and mostly too high, where guessing mid-gap is 25% off. Any that it didn't find in the gap (6) count as at its edge. That passed our mark. It gave no value for 2 more. As it's run here, 20 levels of single acceptors were 0.53 eV from measured ones on average, or 122% of their mean depth, and mostly too deep. We count that as a miss. It gave no value for 4 more, which may be the harder ones. The tests of the method as it's run here weren't blind: the calculation, and our rules for which values count, were refined after results on those cases had been seen, though nothing was fitted to them. Localised holes have come out over 1 eV too deep, which for Li in MgO is over 150% of the measured depth."}, "values": {"host_band_gap_eV": 3.35, "stable_charges": [3, 1, 0, -1], "transition_levels": [{"charges": "+3/+1", "above_valence_band_eV": 0.21, "below_conduction_band_eV": 3.14}, {"charges": "+1/0", "above_valence_band_eV": 0.47, "below_conduction_band_eV": 2.89}, {"charges": "0/-1", "above_valence_band_eV": 1.01, "below_conduction_band_eV": 2.35}], "capture_of_a_carrier": {"charge_before": 0, "captures": "electron", "zero_phonon_line_eV": 2.35, "relaxation_energy_eV": 0.26, "mean_phonon_energy_meV": 20, "huang_rhys_factor": 12.7, "classical_barrier_to_nonradiative_capture_eV": 4.2, "emission_peak_if_radiative_eV": 2.09, "emission_width_at_300_K_eV": 0.28}}}}, "formation_energy_from_the_elements_in_mid_gap": {"about": "The guest comes from its element at 0 K, and any atom that it replaces returns to its own, so no compound limits their chemical potentials. The Fermi level is in the middle of HSE06's gap, and each method has its own lowest charge there. The elements have r²SCAN's structures and magnetic orders in each method, but for weak moments and moves worth under 0.05 eV, and any change that r²SCAN found in a larger supercell is added in each. Unless it's noted otherwise, the r²SCAN and rev-vdW-DF2 values are VASP's, shifted by our DFT code's difference from it on single points in r²SCAN. The HSE06 value comes from the same code and supercells as its levels, with no dispersion forces. The rev-vdW-DF2 value comes from single points in VASP on r²SCAN's structures and spins, at each charge within 0.5 eV of the lowest in r²SCAN. HSE06's and rev-vdW-DF2's formation energies haven't been checked against measurements.", "r²SCAN+rVV10": {"program": "VASP, shifted towards our DFT code", "charge": -1, "energy_eV": 2.76}, "HSE06": {"program": "our DFT code", "charge": -1, "energy_eV": 2.39, "by_charge_with_fermi_level_at_valence_band_top_eV": {"+1": 2.7, "0": 2.94, "−1": 3.76}}, "rev-vdW-DF2": {"program": "VASP, shifted towards our DFT code", "charge": -1, "energy_eV": 2.49}, "agreement": {"on_the_sign": "they agree", "spread_eV": 0.37, "spread_as_percent_of_the_mean_size": 15}}, "explaining_quantities": {"about": "These are for the first supercell, and the charges that came out stable, except those whose energy is only an estimate. Each functional relaxes from the last one's structure, and stops once it's predicted to gain under 8 meV more (16 in r²SCAN, after its first step), so distances may be a few hundredths of an Å off its own minimum, or still the last one's. One k-point can split bonds that should be equal, by as much as 6% for a soft centre in a narrow gap, and so a splitting of that size doesn't show a real distortion. A guest's move off its site may be false too. Orbitals are Kohn–Sham ones at the supercell's one k-point, which misses the band edges, and count from that functional's own valence-band top with no correction for the cell's charge, so they aren't transition levels. The nearest atoms needn't all be bonded.", "host_band_edges_on_r²SCAN+rVV10's_structure_with_the_mean_potentials_aligned": {"r²SCAN+rVV10": {"valence_band_top_eV": 0.0}, "HSE06": {"valence_band_top_eV": -0.29, "conduction_band_bottom_eV": 2.46}}, "host_static_permittivity_in_r²SCAN_principal_values": [7.9, 7.9, 7.9], "r²SCAN+rVV10": {"moments_and_shares": "within VASP's atomic spheres", "nearest_atoms_of_the_replaced_atom_Å": {"Te": [2.79, 2.78, 2.79, 2.79]}, "by_charge": {"+1": {"is_settled": false, "nearest_atoms_Å": {"Te": [2.7, 2.71, 2.77, 2.77]}, "guest_off_its_site_Å": 0.16, "largest_move_of_a_host_atom_Å": 0.13, "the_cell's_moment_μB": 2, "moment_on_the_guest_μB": 0.3, "highest_filled_orbital": {"eV": -0.12, "percent_on_the_guest": 22}, "lowest_empty_orbital": {"eV": 0.2, "percent_on_the_guest": 27}}, "0": {"nearest_atoms_Å": {"Te": [2.74, 2.74, 2.74, 2.74]}, "guest_off_its_site_Å": 0.02, "largest_move_of_a_host_atom_Å": 0.14, "percent_of_the_trapped_carrier_on_the_guest": 40}, "-1": {"nearest_atoms_Å": {"Te": [2.76, 2.76, 2.77, 2.77]}, "guest_off_its_site_Å": 0.03, "largest_move_of_a_host_atom_Å": 0.07, "the_cell's_moment_μB": 0, "highest_filled_orbital": {"eV": 0.57, "percent_on_the_guest": 39}, "lowest_empty_orbital": {"eV": 3.24, "percent_on_the_guest": 1}}}}, "HSE06": {"moments_and_shares": "Hirshfeld's and Voronoi's, in our DFT code", "nearest_atoms_of_the_replaced_atom_Å": {"Te": [2.79, 2.78, 2.79, 2.79]}, "by_charge": {"+1": {"no_atom_moved_in_this_functional": true, "nearest_atoms_Å": {"Te": [2.7, 2.71, 2.77, 2.77]}, "guest_off_its_site_Å": 0.16, "largest_move_of_a_host_atom_Å": 0.13, "the_cell's_moment_μB": 2, "moment_on_the_guest_μB": 0.37, "highest_filled_orbital": {"eV": -0.18, "percent_on_the_guest": 10}, "lowest_empty_orbital": {"eV": 0.49, "percent_on_the_guest": 19}}, "0": {"no_atom_moved_in_this_functional": true, "nearest_atoms_Å": {"Te": [2.74, 2.74, 2.75, 2.75]}, "guest_off_its_site_Å": 0.02, "largest_move_of_a_host_atom_Å": 0.15, "the_cell's_moment_μB": 1, "moment_on_the_guest_μB": 0.23, "highest_filled_orbital": {"eV": 0.15, "percent_on_the_guest": 17}, "lowest_empty_orbital": {"eV": 0.84, "percent_on_the_guest": 24}}, "-1": {"no_atom_moved_in_this_functional": true, "nearest_atoms_Å": {"Te": [2.76, 2.76, 2.77, 2.77]}, "guest_off_its_site_Å": 0.03, "largest_move_of_a_host_atom_Å": 0.07, "the_cell's_moment_μB": 0, "highest_filled_orbital": {"eV": 0.49, "percent_on_the_guest": 23}, "lowest_empty_orbital": {"eV": 3.69, "percent_on_the_guest": 1}}}}, "DD-RSH-CAM": {"moments_and_shares": "Hirshfeld's and Voronoi's, in our DFT code", "nearest_atoms_of_the_replaced_atom_Å": {"Te": [2.78, 2.78, 2.78, 2.78]}, "by_charge": {"+3": {"nearest_atoms_Å": {"Te": [2.58, 2.64, 2.64, 3.82]}, "guest_off_its_site_Å": 0.94, "largest_move_of_a_host_atom_Å": 2.68, "the_cell's_moment_μB": 0, "highest_filled_orbital": {"eV": -0.26, "percent_on_the_guest": 6}, "lowest_empty_orbital": {"eV": 1.88, "percent_on_the_guest": 12}}, "+1": {"nearest_atoms_Å": {"Te": [2.69, 2.7, 2.78, 2.79]}, "guest_off_its_site_Å": 0.17, "largest_move_of_a_host_atom_Å": 0.14, "the_cell's_moment_μB": 2, "moment_on_the_guest_μB": 0.34, "highest_filled_orbital": {"eV": -0.19, "percent_on_the_guest": 8}, "lowest_empty_orbital": {"eV": 1.0, "percent_on_the_guest": 17}}, "0": {"no_atom_moved_in_this_functional": true, "nearest_atoms_Å": {"Te": [2.74, 2.74, 2.75, 2.75]}, "guest_off_its_site_Å": 0.02, "largest_move_of_a_host_atom_Å": 0.15, "the_cell's_moment_μB": 1, "moment_on_the_guest_μB": 0.21, "highest_filled_orbital": {"eV": 0.12, "percent_on_the_guest": 14}, "lowest_empty_orbital": {"eV": 1.29, "percent_on_the_guest": 22}}, "-1": {"no_atom_moved_in_this_functional": true, "nearest_atoms_Å": {"Te": [2.75, 2.76, 2.76, 2.77]}, "guest_off_its_site_Å": 0.03, "largest_move_of_a_host_atom_Å": 0.07, "the_cell's_moment_μB": 0, "highest_filled_orbital": {"eV": 0.43, "percent_on_the_guest": 18}, "lowest_empty_orbital": {"eV": 4.32, "percent_on_the_guest": 0}}}}}, "structure": {"host": {"relaxed_in": "r²SCAN+rVV10", "relaxed_by": "our DFT code", "cell": {"a": 6.458}, "sites": [["Mg", "3c", 0, 0.5, 0.5], ["Cd", "1a", 0, 0, 0], ["Te", "4e", 0.2529, 0.2529, 0.2529]], "starting_structure": "an ordered model of a disordered alloy, made by putting other elements into a structure from the Materials Project or the Crystallography Open Database and relaxing it with the learned potential PET-OMat"}, "defect_in_r²SCAN+rVV10": {"supercell_vectors_Å": [[6.458, -6.458, 6.458], [6.458, -6.458, -6.458], [6.458, 12.917, 0.0]], "the_16_nearest_atoms_from_the_guest_by_charge_Å": {"+1, not settled": [["Te", 1.71, -1.58, -1.36], ["Te", -1.71, 1.62, -1.34], ["Te", -1.63, -1.47, 1.68], ["Te", 1.61, 1.52, 1.67], ["Cd", -0.05, -3.16, -3.0], ["Cd", 0.04, 3.19, -3.0], ["Mg", -3.27, -0.01, -3.04], ["Mg", 3.27, 0.05, -3.05], ["Mg", -3.27, -3.19, 0.11], ["Mg", 3.26, 3.23, 0.11], ["Cd", 0.0, -3.17, 3.32], ["Cd", -0.01, 3.21, 3.33], ["Mg", 3.31, -3.27, 0.21], ["Mg", 3.25, -0.04, 3.37], ["Mg", -3.31, 3.31, 0.22], ["Mg", -3.27, 0.08, 3.38]], "0": [["Te", 1.63, -1.63, -1.48], ["Te", 1.62, 1.63, 1.49], ["Te", -1.67, 1.61, -1.45], ["Te", -1.67, -1.6, 1.47], ["Mg", 3.17, 0.01, -3.15], ["Mg", 3.17, 0.02, 3.17], ["Cd", -0.02, -3.2, 3.15], ["Cd", -0.03, 3.2, -3.15], ["Mg", -3.22, -0.01, -3.15], ["Cd", -0.01, -3.2, -3.16], ["Mg", -3.22, 0.01, 3.16], ["Cd", -0.01, 3.22, 3.17], ["Mg", 3.24, 3.28, -0.02], ["Mg", 3.26, -3.28, 0.02], ["Mg", -3.29, -3.27, -0.04], ["Mg", -3.3, 3.29, 0.03]], "-1": [["Te", 1.61, -1.57, -1.59], ["Te", -1.64, -1.56, 1.58], ["Te", 1.6, 1.6, 1.59], ["Te", -1.64, 1.59, -1.57], ["Mg", 3.18, -3.19, -0.02], ["Cd", -0.05, -3.18, 3.2], ["Mg", 3.17, 0.04, 3.22], ["Mg", -3.21, -3.19, 0.02], ["Mg", 3.18, 0.0, -3.22], ["Mg", 3.17, 3.23, 0.02], ["Cd", 0.03, -3.2, -3.22], ["Cd", 0.0, 3.21, 3.21], ["Mg", -3.21, 0.0, 3.21], ["Mg", -3.22, 0.05, -3.21], ["Cd", -0.09, 3.23, -3.22], ["Mg", -3.22, 3.23, -0.02]]}}}, "notes": {"on all the methods": ["Charges from +3 to −1 were calculated, in a supercell of 48 atoms whose images lie 11.2 Å apart. There, at one mean-value k-point, away from Γ, VASP relaxed 42 defect structures with PBEsol, and then, with r²SCAN+rVV10, the best at each charge that the defect held. A relaxation stops, often at its first step in the second functional, once it is predicted to gain under 4 meV more in the first or 8 meV in the second (16 after its first step), and that gain is counted. One that runs out of steps may have up to 50 meV left. The size correction (after Kumagai and Oba) uses a static permittivity of 7.9. Of the structures in PBEsol, 16 began from random distortions, at charges of +2, +1, 0 and −1. Where PBEsol left other forms near the best there, the lowest few were relaxed in r²SCAN+rVV10 too. Last, four in PBEsol began from the best structure of a nearby charge. That stage found no clearly lower state that is counted.", "Only the nearest neighbours are listed, so longer bonds may be left out.", "Every value leaves out spin–orbit coupling, which in r²SCAN+rVV10 narrows the host's gap by 0.26 eV (11%). It is strong in the 5d shell of Au, so any level or spin that involves that shell is less sure.", "The host was relaxed with its symmetry kept. On a coarser k-mesh that both codes took, VASP's gap with the supercell's PAW files differs from our DFT code's in HSE06 by −0.081 eV (−3.0%), and in DD-RSH-CAM by −0.085 eV (−2.5%). The conduction-band bottom is set by our DFT code's gap, so depths below it from VASP's cells would change by as much against VASP's own.", "DD-RSH-CAM's share of exact exchange comes from the electronic permittivity in r²SCAN, and wasn't made self-consistent. Fitted to the screening in the random-phase approximation on r²SCAN's bands, its inverse range is 1.11 Å⁻¹.", "The search can still miss a lower structure. In 91 settled defects of a random sample, twelve further random starting structures at each charge that they held lowered the least energy at some Fermi level by over 0.1 eV in 11, in r²SCAN's first supercell. The median of those falls was 0.4 eV (17% of the gap), and the largest 1.9 eV. Counting unstable charges too, 27 of 424 states fell by over 0.1 eV. This record's values include no such further random structures.", "To scale any error here, 0.1 eV is 3.6% of this crystal's gap in HSE06. The tests and other runs of ours that the methods' notes cite mostly used earlier builds of the programs."], "on r²SCAN+rVV10": ["Aligned by the mean electrostatic potential, HSE06's valence-band top lies 0.29 eV below r²SCAN+rVV10's, and its conduction-band bottom 0.06 eV above r²SCAN+rVV10's, whose gap is 2.40 eV with the supercell's settings. Unless it is said below, a deep level stays put while those edges move, so its depth changes by that edge's shift.", "With r²SCAN+rVV10, VASP also relaxed the states that are stable or nearly so in a larger supercell, of 96 atoms whose images lie 15.8 Å apart, and corrected them likewise. That changed their energies by −0.21 eV at +2, −0.06 eV at +1, +0.01 eV at 0, 0.00 eV at 0 with the hole trapped and 0.00 eV at −1. The results include those changes, while the structures and the relaxation that follows a capture are the first cell's. Any other charge takes the change of the nearest one that was repeated without a trapped carrier. Counting from the valence-band top, the first cell alone gave (+1/0) unsettled at 0.20 eV; (0/−1) at 1.13 eV.", "The level (+1/0) isn't settled, since if the localised hole comes out too deep, it comes out too near the valence band. The crossing (+1/−1) doesn't depend on that, and lies 0.70 eV above the valence-band top. At the level (0/−1) the hole is localised on a single Au (one with 4 Te neighbours). Its energy is taken from the orbital that it empties, in the distorted cell with that orbital filled, since r²SCAN would spread it out, and moves with the valence-band top from r²SCAN to HSE06.", "At a charge of +1, with two unpaired electrons and 79% of the atoms' spin on one Au and four Te, it has 4 Te at 2.70 to 2.77 Å, where Mg had 4 Te at 2.79 Å. At a charge of −1, it has 4 Te at 2.76 Å, where Mg had 4 Te at 2.79 Å. At a charge of 0 the defect has the localised hole. 40% of its orbital is on one Au, with 44% in all on four Te nearby. The Au's 4 bonds to Te, of 2.76 Å, shorten by 0.03 Å.", "At a charge of +3 it or the atoms near it can rearrange, but the best such structure that was found misses being stable by 0.48 eV where it comes nearest: it has 3 Te at 2.59 to 2.65 Å, where Mg had 4 Te at 2.79 Å (of which 1 Te is now 3.84 Å away), and lies 0.9 Å off the site, and one Te atom has moved 2.6 Å off its site, and two Te have formed a bond of 2.80 Å.", "The following capture's numbers are only for information, and aren't settled, since the carrier is loosely trapped, and in an earlier test in GaN such a one's emission came out 0.8 eV too low, or 23% of its gap. At a charge of 0 the defect can capture an electron from the conduction-band bottom, which frees 1.62 eV. The atoms then move, by 4.1 amu^½ Å in mass-weighted distance, and give 0.21 eV to phonons, so the emission peaks at 1.42 eV. Of that relaxation, 0.08 eV is the correction for the cell's size, mostly for the ions' polarisation beyond it. The motion and its forces are only those within the cell. By the forces that set off that motion, the phonons' mean energy is 21 meV, and so the Huang–Rhys factor is 10.0. That makes the band 0.15 eV wide at half its height in the cold, and 0.25 eV at 300 K. The two states' parabolas cross 2.4 eV up, which is the classical barrier to capture without light. Any error in HSE06's gap passes into these energies.", "Where Au has a partly filled d or f shell, its levels are less sure, since r²SCAN misplaces such a shell. The spin isn't settled, since in the first supercell, with no unpaired electrons the charge of +1 lies only about 0.01 eV higher than with two.", "These numbers aren't settled, and are only for information. Counted from the valence-band top, the runs put the level (+1/0) at 0.26 eV.", "The size correction reaches 1.7 eV in the first supercell, so the energy at a charge of +3 is less sure. In GaN, two holes that spread as far over their neighbours as this one still came out about 0.2 eV too deep, or 6% of its gap, in the larger supercell. HSE06 often makes so wide a gap too narrow, by a few tenths of an eV or, in the widest, by over 2 eV, so levels may lie further from one edge or both than is given, and one just inside the true gap may be missed. The edges' error also passes into the formation energies of charged states, and of those with a shallow or localised carrier.", "The formation energies count from the elements at 0 K, and not from a real growth, since a compound that limits that is held out so that predictions can be checked on it. So they don't tell how readily the defect forms, and may be below zero."], "on HSE06": ["Our DFT code then relaxed the perfect cell and eight of the defect's structures in HSE06, on the same lattice but without dispersion forces. The perfect cell's atoms hardly moved. The valence-band top and the gap of 2.75 eV are HSE06's by our DFT code for the crystal's own cell, whose atoms were relaxed likewise, but on a k-mesh and with its symmetry kept. That hardly changed the gap.", "At each structure's end our DFT code searched for a lower electronic state, with the net spin free. The atoms were held in that search, so it can miss a state that is lower only once they have moved. For the states that count it found none more than 0.03 eV lower.", "With r²SCAN+rVV10, VASP also relaxed the states that are stable or nearly so in a larger supercell, of 96 atoms whose images lie 15.8 Å apart, and corrected them likewise. That changed their energies by −0.21 eV at +2, −0.06 eV at +1, 0.00 eV at 0 and 0.00 eV at −1. HSE06 wasn't run in that cell, and its energies at those charges are given the same changes. Any other charge takes the change of the nearest one that was repeated without a trapped carrier. Where its own hole is spread and not trapped, that state takes the change of the one without it.", "As the Fermi level rises through the gap, the defect's charge goes from +1 to 0, then −1. (+1/0) lies 0.24 eV above the valence-band top and 2.51 eV below the conduction-band bottom. (0/−1) lies 0.82 eV above the valence-band top and 1.93 eV below the conduction-band bottom.", "Counting from the valence-band top, the study from r²SCAN+rVV10's energies, in the same gap, has (+1/0) unsettled at 0.26 eV; (0/−1) at 1.13 eV. That study's energy at a charge of 0 isn't plain r²SCAN's, whose self-interaction tends to spread a carrier. The trapped hole's energy is taken from its orbital, as calculated in the same structure without that carrier.", "At a charge of +1, with two unpaired electrons and 75% of the atoms' spin on one Au and four Te, it has 4 Te at 2.70 to 2.77 Å, where Mg had 4 Te at 2.79 Å. At a charge of 0, with one unpaired electron and 78% of the atoms' spin on one Au and four Te, it has 4 Te at 2.75 Å, where Mg had 4 Te at 2.79 Å. At a charge of −1, it has 4 Te at 2.76 Å, where Mg had 4 Te at 2.79 Å.", "At a charge of +3 it can rearrange, but the best such structure that was found misses being stable by 0.15 eV where it comes nearest: it has 3 Te at 2.58 to 2.64 Å, where Mg had 4 Te at 2.79 Å (of which 1 Te is now 3.83 Å away), and lies 0.9 Å off the site, and one Te atom has moved 2.7 Å off its site, and two Te have formed a bond of 2.76 Å.", "The defect's own relaxation in HSE06 gained 0.03 eV at +3, 0.01 eV at +2, 0.00 eV at +1, 0.00 eV at 0 and 0.00 eV at −1. With self-interaction taken out, the study in r²SCAN traps a hole 1.13 eV from the valence-band top, at a charge of 0. Methods can differ by half an eV or more on such a carrier, even on one structure.", "At a charge of 0 the defect can capture an electron from the conduction-band bottom, which frees 1.93 eV. The atoms then move, by 4.9 amu^½ Å in mass-weighted distance, and give 0.24 eV to phonons, so the emission peaks at 1.69 eV. Of that relaxation, 0.09 eV is the correction for the cell's size, mostly for the ions' polarisation beyond it. The motion and its forces are only those within the cell. By the forces that set off that motion, the phonons' mean energy is 20 meV, and so the Huang–Rhys factor is 12. That makes the band 0.16 eV wide at half its height in the cold, and 0.27 eV at 300 K. The two states' parabolas cross 2.9 eV up, which is the classical barrier to capture without light. Any error in HSE06's gap passes into these energies. Stiff modes rule the phonons' mean energy, so the Huang–Rhys factor is a lower bound. This isn't the light of a transition within Au's own d or f shells, which wasn't calculated. This hybrid's light, as it's calculated here, wasn't checked against measurement.", "Where Au has a partly filled d or f shell, its levels are less sure, since its starting structures and spins come from semilocal functionals, and a hybrid too can misplace such a shell.", "HSE06 often makes so wide a gap too narrow, by a few tenths of an eV or, in the widest, by over 2 eV, so levels may lie further from one edge or both than is given, and one just inside the true gap may be missed.", "The search can miss holes that are trapped on separate anions, and the hybrid was given a further start for them only where its notes say so, on one choice of atoms. So a state with several holes may lie lower than any here, by some tenths of an eV or more, which would move or add levels on the valence band's side."], "on DD-RSH-CAM": ["Our DFT code then relaxed the perfect cell and eight of the defect's structures in DD-RSH-CAM, on the same lattice but without dispersion forces. The perfect cell's atoms moved by up to 0.01 Å, which gained 0.00 eV, and the defect's structures were given the same moves beforehand. The valence-band top and the gap of 3.36 eV are DD-RSH-CAM's by our DFT code for the crystal's own cell, whose atoms were relaxed likewise, but on a k-mesh and with its symmetry kept. That narrowed the gap by 0.01 eV. DD-RSH-CAM's share of exact exchange falls from 100% at short range to 18% at long range, which is the inverse of the crystal's electronic permittivity, and is half way between at 0.4 Å.", "At each structure's end our DFT code searched for a lower electronic state, with the net spin free. The atoms were held in that search, so it can miss a state that is lower only once they have moved. For the states that count it found none more than 0.03 eV lower.", "With r²SCAN+rVV10, VASP also relaxed the states that are stable or nearly so in a larger supercell, of 96 atoms whose images lie 15.8 Å apart, and corrected them likewise. That changed their energies by −0.21 eV at +2, −0.06 eV at +1, 0.00 eV at 0 and 0.00 eV at −1. DD-RSH-CAM wasn't run in that cell, and its energies at those charges are given the same changes. Any other charge takes the change of the nearest one that was repeated without a trapped carrier. Where its own hole is spread and not trapped, that state takes the change of the one without it.", "As the Fermi level rises through the gap, the defect's charge goes from +3 to +1, then 0, then −1. (+3/+1) lies 0.21 eV above the valence-band top and 3.14 eV below the conduction-band bottom. It takes more than one electron at once (negative U), and there the charge +2 lies 0.35 eV higher. (+1/0) lies 0.47 eV above the valence-band top and 2.89 eV below the conduction-band bottom. (0/−1) lies 1.01 eV above the valence-band top and 2.35 eV below the conduction-band bottom.", "Counting from the valence-band top, the study from r²SCAN+rVV10's energies, in HSE06's gap of 2.8 eV, has (+1/0) unsettled at 0.26 eV; (0/−1) at 1.13 eV. That puts (0/−1) 1.62 eV below HSE06's conduction-band bottom. That study's energy at a charge of 0 isn't plain r²SCAN's, whose self-interaction tends to spread a carrier. The trapped hole's energy is taken from its orbital, as calculated in the same structure without that carrier.", "At a charge of +1, with two unpaired electrons and 78% of the atoms' spin on four Te and one Au, it has 4 Te at 2.69 to 2.79 Å, where Mg had 4 Te at 2.78 Å. At a charge of 0, with one unpaired electron and 80% of the atoms' spin on one Au and four Te, it has 4 Te at 2.74 Å, where Mg had 4 Te at 2.78 Å. At a charge of +3, it has 3 Te at 2.58 to 2.64 Å, where Mg had 4 Te at 2.78 Å (of which 1 Te is now 3.82 Å away), and lies 0.9 Å off the site, and one Te atom has moved 2.7 Å off its site, and two Te have formed a bond of 2.75 Å. At a charge of −1, it has 4 Te at 2.76 Å, where Mg had 4 Te at 2.78 Å.", "The defect's own relaxation in DD-RSH-CAM gained 0.05 eV at +3, 0.02 eV at +2, 0.01 eV at +1, 0.00 eV at 0 and 0.00 eV at −1. With self-interaction taken out, the study in r²SCAN traps a hole 1.13 eV from the valence-band top, at a charge of 0. Methods can differ by half an eV or more on such a carrier, even on one structure.", "At a charge of 0 the defect can capture an electron from the conduction-band bottom, which frees 2.35 eV. The atoms then move, by 4.9 amu^½ Å in mass-weighted distance, and give 0.26 eV to phonons, so the emission peaks at 2.09 eV. Of that relaxation, 0.09 eV is the correction for the cell's size, mostly for the ions' polarisation beyond it. The motion and its forces are only those within the cell. By the forces that set off that motion, the phonons' mean energy is 20 meV, and so the Huang–Rhys factor is 13. That makes the band 0.17 eV wide at half its height in the cold, and 0.28 eV at 300 K. The two states' parabolas cross 4.2 eV up, which is the classical barrier to capture without light. Any error in DD-RSH-CAM's gap passes into these energies. Stiff modes rule the phonons' mean energy, so the Huang–Rhys factor is a lower bound. This isn't the light of a transition within Au's own d or f shells, which wasn't calculated. This hybrid's light, as it's calculated here, wasn't checked against measurement.", "Where Au has a partly filled d or f shell, its levels are less sure, since its starting structures and spins come from semilocal functionals, and a hybrid too can misplace such a shell. That near the valence-band top, and at so high a charge, (+3/+1) may not lie in the gap at all, given the error of the correction for the cell's size.", "The search can miss holes that are trapped on separate anions, and the hybrid was given a further start for them only where its notes say so, on one choice of atoms. So a state with several holes may lie lower than any here, by some tenths of an eV or more, which would move or add levels on the valence band's side."]}, "run_times": ["HSE06 single point, with a search for lower states, in our DFT code, 2 runs (48 atoms): 219 to 315 s each on 8 vCPUs (AMD EPYC, Intel Xeon).", "HSE06 relaxation, with a search for lower states, in our DFT code, 9 runs (48 atoms): 130 to 5,130 s each on 8 vCPUs (AMD EPYC, Intel Xeon).", "HSE06 band edges of the host in our DFT code, 2 runs (8 atoms): 9 to 11 s each on 16 vCPUs (AMD EPYC).", "HSE06 relaxation of the host's own cell in our DFT code (8 atoms): 12 s on 8 vCPUs (Intel Xeon).", "DD-RSH-CAM single point, with a search for lower states, in our DFT code, 2 runs (48 atoms): 329 to 458 s each on 8 vCPUs (AMD EPYC, Intel Xeon).", "DD-RSH-CAM relaxation, with a search for lower states, in our DFT code, 9 runs (48 atoms): 253 to 3,663 s each on 8 vCPUs (AMD EPYC, Intel Xeon).", "DD-RSH-CAM band edges of the host in our DFT code, 2 runs (8 atoms): 10 to 13 s each on 16 vCPUs (AMD EPYC).", "DD-RSH-CAM relaxation of the host's own cell in our DFT code (8 atoms): 51 s on 8 vCPUs (Intel Xeon).", "HSE06 single point of a reference in our DFT code, 2 runs (1 to 2 atoms): 9 to 37 s each on 8 vCPUs (AMD EPYC, Intel Xeon).", "r²SCAN+rVV10 single point, with a search for lower states, in our DFT code, 4 runs (48 atoms): 43 to 367 s each on 8 vCPUs (AMD EPYC, Intel Xeon).", "r²SCAN+rVV10 single point of a reference in our DFT code, 2 runs (1 to 2 atoms): 5 to 7 s each on 8 vCPUs (AMD EPYC, Intel Xeon)."]}